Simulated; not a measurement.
{"formula": "Ta8Al7", "space_group": "P4_2/mnm", "property": "orbital make-up of the electronic states", "method": {"name": "r²SCAN, with Löwdin's projections of the states", "program": "our DFT code", "known_error": "In our tests on 61 crystals, our DFT code and VASP agreed within 0.05 eV on a centre and 1 point on a share nine times in ten, but another choice of orbitals often changes a share by 10 to 60% of itself, and typically moves a centre by 0.1 eV, or by 0.3 for an early metal's d and 0.7 for a metal's p."}, "notes": ["Our DFT code projects the states on free atoms' orbitals, made orthogonal by Löwdin's method, and our own script averages over energy, so counts and shares are approximate.", "A shell's centre is the mean energy of the middle 80% of its filled states, over all its element's atoms, and its marks are the means around their 10% and 90% points. Its count includes its share of the bonds, so a formally empty shell has one too.", "Energies are from the Fermi level, and states are counted down to −17 eV. A shell may have gaps between its marks, so its centre is a mean and needn't be a level. Weight in a distant band can pull a mark far out, and the centre too.", "Densities of states are of both spins, and are converged to about 5%, except beside narrow peaks and in dips. Those at the Fermi level are averaged over about 0.1 eV, so beside a steep edge they take in its tail.", "The rest of the states lies in shells that aren't named, such as most elements' outer s, or in no orbital, as between the atoms. Most metals' empty p shells aren't projected on, so their neighbours' counts and shares take in part of that weight.", "These states are calculated without spin–orbit coupling, which would split Ta 5d."], "values": {"filled_shells": {"Ta 5d": {"electrons_per_atom": 4.1, "centre_eV": -2.08, "lower_mark_eV": -4.8, "upper_mark_eV": -0.5}, "Al 3p": {"electrons_per_atom": 2.3, "centre_eV": -3.39, "lower_mark_eV": -7.2, "upper_mark_eV": -0.9}}, "states_at_the_fermi_level_per_eV_per_atom": 0.57, "mean_states_per_eV_per_atom_in_ranges_from_the_fermi_level": {"−1.5 to 0 eV": 0.76, "−0.3 to 0 eV": 0.52, "0 to 0.3 eV": 0.54, "0 to 1.5 eV": 0.48}, "shares_at_the_fermi_level_percent": {"Ta 5d": 72, "Al 3p": 18, "the rest": 11}, "states_at_the_fermi_level_per_eV_per_atom_of_its_element": {"Ta 5d": 0.77, "Al 3p": 0.21}}, "structure": {"cell": {"a": 9.799, "c": 5.278}, "sites": [["Ta", "8i", 0.1309, 0.4627, 0], ["Ta", "8j", 0.1806, 0.1806, 0.2485], ["Al", "2a", 0, 0, 0], ["Al", "4f", 0.4013, 0.4013, 0], ["Al", "8i", 0.0668, 0.7336, 0]], "relaxed_in": "r²SCAN", "starting_structure": "a calculated one from the Open Quantum Materials Database"}, "ground_state": {"method": "r²SCAN", "program": "our DFT code", "energy_above_hull_meV_per_atom": 82, "magnetic_order": "none"}, "notes_on_the_results": {"notes": ["Within 1.5 eV of the Fermi level the density of states, per eV and atom and averaged over about 0.1 eV, is highest (0.99) at −1.15 eV. Within 1.5 eV of the Fermi level it is lowest (0.25) at +0.65 eV."]}, "run_times": {"this_property": ["Our DFT code, r²SCAN single point with density of states (30 atoms, 112 k-points, 637-point k-mesh for the density of states): 2.5 min on 16 vCPUs (Intel Xeon)."]}}